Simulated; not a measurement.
{"formula": "Yb2RuH6", "space_group": "Fm-3m", "property": "phonon spectrum", "method": {"name": "harmonic phonons by finite displacements in r²SCAN", "program": "The DFT code for the forces and phonopy 4.13 for the interpolation, with our own scripts for the force constants and sums", "known_error": "In our tests on crystals that r²SCAN makes metals without moments, the entropy at 298 K was typically 2% from the measured one and at worst 13% too low (13 crystals), the highest optical frequency at Γ, without any longitudinal shift, typically 4% and at worst 14% (14), and the zone's boundary wasn't tested."}, "notes": ["The force constants are from frozen waves at 3 distinct wavevectors, on a superlattice that is at least 10 Å across.", "The electrons are smeared by 0.15 eV, which weakens any anomaly that comes from the Fermi surface.", "The sums over the modes are given whether or not the crystal survives to each temperature, and leave out anharmonicity, thermal expansion and the electrons' part.", "The k-points can move a metal's low modes far: in our tests a denser mesh raised one by half in one metal, and made a large imaginary one real in another.", "An instability that the Fermi surface causes between the calculated wavevectors could be missed, as could a weak one to a uniform strain.", "The Debye temperature is that of a Debye spectrum with the same mean frequency, and can lie far from the usual one, which rests on the sound waves.", "The dispersion's lines are in the reciprocal axes of the conventional cell, and run from Γ up to the wave that doubles the primitive cell. A point with * is interpolated, which is least sure for the lowest branches, and can make a real mode imaginary.", "The values leave out spin–orbit coupling.", "The remaining notes are on the crystal's structure and ground state.", "r²SCAN binds trivalent Yb too weakly, by about 0.6 eV for each Yb atom beyond its usual error, and divalent YbCl₂ by 0.4, in our tests against measurement."], "caution": "Some of these results are doubtful; see the notes after them.", "structure": {"cell": {"a": 7.127}, "sites": [["Yb", "8c", 0.25, 0.25, 0.25], ["Ru", "4a", 0, 0, 0], ["H", "24e", 0.2407, 0, 0]], "relaxed_in": "r²SCAN", "starting_structure": "a calculated one from the Materials Project"}, "values": {"has_imaginary_modes": false, "highest_frequency_cm-1": 1777, "optical_frequencies_at_gamma_cm-1": [100, 100, 100, 139, 139, 139, 454, 454, 454, 815, 815, 815, 829, 829, 829, 877, 877, 877, 1535, 1535, 1535, 1733, 1733, 1777], "frequencies_at_zone_boundary_cm-1": {"X": [65, 65, 65, 99, 99, 122, 151, 151, 183, 485, 549, 549, 801, 801, 823, 824, 824, 829, 851, 867, 867, 1535, 1535, 1545, 1726, 1735, 1772], "L": [70, 70, 88, 88, 92, 102, 145, 145, 176, 499, 517, 517, 809, 809, 819, 822, 830, 830, 861, 861, 872, 1503, 1503, 1604, 1736, 1748, 1748]}, "dispersion_cm-1": {"(ζ, 0, 0)": {"ζ = 0": [0, 0, 0, 100, 100, 100, 139, 139, 139, 454, 454, 454, 815, 815, 815, 829, 829, 829, 877, 877, 877, 1535, 1535, 1535, 1733, 1733, 1777], "ζ = 1/2*": [49, 49, 85, 88, 99, 99, 144, 144, 162, 470, 503, 503, 808, 808, 822, 826, 828, 828, 865, 872, 872, 1534, 1534, 1534, 1734, 1746, 1763], "ζ = 1": [65, 65, 65, 99, 99, 122, 151, 151, 183, 485, 549, 549, 801, 801, 823, 824, 824, 829, 851, 867, 867, 1535, 1535, 1545, 1726, 1735, 1772]}, "(ζ, ζ, 0)": {"ζ = 0": [0, 0, 0, 100, 100, 100, 139, 139, 139, 454, 454, 454, 815, 815, 815, 829, 829, 829, 877, 877, 877, 1535, 1535, 1535, 1733, 1733, 1777], "ζ = 1/2*": [61, 75, 83, 87, 96, 106, 146, 155, 167, 504, 511, 515, 808, 813, 817, 823, 828, 831, 861, 865, 868, 1503, 1537, 1565, 1739, 1748, 1752], "ζ = 1": [65, 65, 65, 99, 99, 122, 151, 151, 183, 485, 549, 549, 801, 801, 823, 824, 824, 829, 851, 867, 867, 1535, 1535, 1545, 1726, 1735, 1772]}, "(ζ, ζ, ζ)": {"ζ = 0": [0, 0, 0, 100, 100, 100, 139, 139, 139, 454, 454, 454, 815, 815, 815, 829, 829, 829, 877, 877, 877, 1535, 1535, 1535, 1733, 1733, 1777], "ζ = 1/4*": [48, 48, 71, 95, 95, 99, 142, 142, 158, 477, 486, 486, 812, 812, 819, 824, 830, 830, 869, 869, 874, 1518, 1518, 1566, 1741, 1741, 1761], "ζ = 1/2": [70, 70, 88, 88, 92, 102, 145, 145, 176, 499, 517, 517, 809, 809, 819, 822, 830, 830, 861, 861, 872, 1503, 1503, 1604, 1736, 1748, 1748]}}, "density_of_states": {"bin_width_cm-1": 100, "percent_of_modes": [17, 16, 0, 0, 3, 8, 0, 0, 33, 0, 0, 0, 0, 0, 0, 11, 0, 11]}, "mean_frequency_cm-1": 735, "mean_frequency_by_element_cm-1": {"Yb": 87, "Ru": 184, "H": 1043}, "debye_temperature_of_the_mean_frequency_K": 1411, "widest_gap_cm-1": 626, "branch_groups": [{"branches": 6, "range_cm-1": [0, 122], "kinetic_energy_percent": {"Yb": 95}}, {"branches": 3, "range_cm-1": [139, 183], "kinetic_energy_percent": {"Ru": 87}}, {"branches": 3, "range_cm-1": [454, 550], "kinetic_energy_percent": {"H": 100}}, {"branches": 6, "range_cm-1": [801, 831], "kinetic_energy_percent": {"H": 100}}, {"branches": 3, "range_cm-1": [851, 877], "kinetic_energy_percent": {"H": 98}}, {"branches": 3, "range_cm-1": [1503, 1604], "kinetic_energy_percent": {"H": 98}}, {"branches": 3, "range_cm-1": [1725, 1777], "kinetic_energy_percent": {"H": 100}}], "zero_point_energy_meV_per_atom": 136.8, "vibrational_free_energy_meV_per_atom": {"50 K": 136, "100 K": 134, "200 K": 125, "298 K": 111, "600 K": 42, "1000 K": -92}, "vibrational_entropy_J_per_K_mol_atoms": {"50 K": 2.2, "100 K": 6.1, "200 K": 11.7, "298 K": 16.1, "600 K": 26.9, "1000 K": 37.3}, "isochoric_heat_capacity_J_per_K_mol_atoms": {"50 K": 4.2, "100 K": 6.9, "200 K": 9.6, "298 K": 12.5, "600 K": 18.5, "1000 K": 21.9}, "isochoric_specific_heat_at_298_K_J_per_g_K": 0.247, "mean_on_site_force_constant_N_per_m": {"Yb": 85, "Ru": 433, "H": 76}, "rms_displacement_along_one_axis_at_298_K_Å": {"Yb": 0.085, "Ru": 0.068, "H": 0.154}, "rms_displacement_along_one_axis_at_0_K_Å": {"Yb": 0.035, "Ru": 0.034, "H": 0.14}}, "ground_state": {"method": "r²SCAN", "program": "dft", "energy_above_hull_meV_per_atom": 0, "magnetic_order": "none"}, "notes_on_the_results": {"notes": ["The zone's boundary is listed only where a wave doubles the cell. The softest mode there has 100% of its kinetic energy on Yb. Yb moves furthest.", "It's calculated as a metal, without LO–TO splitting, so if the real crystal has a gap, the top of each band of modes may be too low.", "The remaining notes are on the crystal's structure and ground state.", "r²SCAN puts ytterbium's filled 4f states too high, which often closes a gap. In that functional the crystal's electrons nearly fill whole bands, so the real one may well be a semiconductor.", "Spin–orbit coupling takes the ground state's density of states at the Fermi level from 0.32 to 1.13 per eV per atom. So large a change may come from a sharp peak, and is then unreliable."]}, "run_times": {"this_property": ["r²SCAN single point (9 atoms, 864 k-points): 7 s on 4 vCPUs (AMD EPYC).", "r²SCAN single point, 11 runs: from 15 s (9 atoms, 864 k-points) to 41 s (18 atoms, 432 k-points) on 16 vCPUs (AMD EPYC), summing to 5.3 min.", "phonopy, phonon spectrum and thermal properties from given force constants (9 atoms): 2 s on 4 vCPUs (AMD EPYC).", "phonopy, phonon density of states from given force constants (9 atoms): 2 s on 4 vCPUs (AMD EPYC).", "phonopy, phonon dispersion from given force constants (9 atoms): 2 s on 4 vCPUs (AMD EPYC).", "Together these used 86 vCPU-minutes."]}}